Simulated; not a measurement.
{"formula": "Mn2Fe2Ni2GaAl", "space_group": "P-4m2", "property": "magnetocrystalline anisotropy and orbital moments", "method": {"name": "r²SCAN with spin–orbit coupling, in the projected form, by second variation, summed by tetrahedra", "program": "dft", "known_error": "On 20 ferromagnetic metals in our tests, given their measured structures and orders, it had the measured easy direction for 16 and the anisotropy constant within a factor of two for 10, but another order can reverse its sign. r²SCAN has no unique form for spins that can tilt. On 60 random magnets with small cells, in the DFT code but with smearing, older PAW data and coarser k-meshes, the spin–orbit part in its multicollinear form, which we trust less, differed from the projected form's by a median of 21%, and had the other sign for 6. In the projected form, second variation came within 10% of self-consistent runs for 56 of the 58 of those that had both."}, "notes": ["The anisotropy field is 2K/M, the magnetic hardness is √(K/μ₀M²), and the bound on the energy product is for a coercivity as large as that field.", "The anisotropy is for 0 K, and includes the dipolar energy. We haven't tested the orbital moments against measurements.", "The remaining notes are on the crystal's structure and ground state.", "r²SCAN puts the magnetic metals Cr, Fe and Co too low in energy beside many of their compounds, so one that has been made can seem unstable, most of all where that element is among its competing phases.", "A non-collinear magnetic order, of which none was calculated, may be lower.", "r²SCAN can give a metal moments that are too large, or that the real one lacks, and can choose the wrong order."], "caution": "The crystal's structure or ground state is in some doubt; see the notes after the results.", "structure": {"cell": {"a": 4.068, "c": 5.806}, "sites": [["Mn", "1a", 0, 0, 0], ["Mn", "1c", 0.5, 0.5, 0.5], ["Fe", "2g", 0, 0.5, 0.2496], ["Ni", "2g", 0, 0.5, 0.7484], ["Ga", "1b", 0.5, 0.5, 0], ["Al", "1d", 0, 0, 0.5]], "relaxed_in": "r²SCAN", "starting_structure": "a calculated one from the Open Quantum Materials Database"}, "values": {"anisotropy_constant_MJ_per_m3": 0.084, "anisotropy_energy_meV_per_magnetic_atom": 0.01, "easy_axis": "b", "hard_axis": "c", "direction_is_clear_of_the_k_point_error": true, "anisotropy_field_T": 0.27, "magnetic_hardness_parameter": 0.42, "bound_on_the_energy_product_kJ_per_m3": 108, "spin_magnetisation_T": 0.77, "orbital_moments_μB": {"spins along b": {"Mn1": 0.012, "Mn2": 0.017, "Fe": 0.035, "Ni": 0.026}, "spins along a": {"Mn1": 0.017, "Mn2": 0.012, "Fe": 0.035, "Ni": 0.026}}}, "ground_state": {"method": "r²SCAN", "program": "dft", "energy_above_hull_meV_per_atom": 112, "magnetic_order": "ferrimagnetic"}, "notes_on_the_results": {"notes": ["In the calculated order, spins are opposed in half of the Fe–Mn1 pairs at 2.50 Å and in half of the Fe–Mn2 pairs at 2.50 Å. An element's sites are numbered as they come in the structure. The real crystal's pattern can be another.", "Spin–orbit coupling is added to the collinear state by second variation. In r²SCAN the spin moments within atomic spheres are Mn1 3.25; Mn2 3.19; Fe 1.56 and −2.44; Ni 0.55 and 0.40; Al −0.04 μB. The magnetic atoms are taken to be those of Mn1, Mn2, Fe and Ni.", "The easiest direction is b. Spins along a cost 0.0101 meV per magnetic atom more, and along c, the hardest, 0.0190. The barrier between the first two is K = 0.084 MJ/m³, to within about 0.029 from the k-points and how they are summed. The order has less symmetry than the crystal, and these directions are for one of its domains.", "In meV per magnetic atom, the energy along a less that along b is made of +0.0085 from spin–orbit coupling in second variation with smearing, +0.0007 from removing the smearing and +0.0008 from the dipolar fields between the atoms (without a sample's shape). Half the change in each element's spin–orbit energy is Mn −0.0045, Fe +0.0090, Ni +0.0053, Ga −0.0011, Al −0.0002. That splits what two elements cause together equally between them, and would add up to the first part if second order were exact.", "Orbital moments are means over a site's atoms, projected on orthogonalised (Löwdin) atomic orbitals, in second variation, and positive where parallel to the atom's spin.", "The dipolar part is summed over the spin density of the run without spin–orbit coupling. It leaves out each atom's field on itself, taking an atom to be all the points that lie nearest to it.", "In its projected form, r²SCAN sees the spin density only along the direction that is being tested, so a tilt of the spins away from that direction has no exchange field.", "The finest k-mesh has 15,309 points. The directions' energies are summed on it by tetrahedra, which have no smearing but converge more slowly with the k-mesh. The density, the spin and orbital moments and the elements' shares have a Gaussian smearing of 0.1 eV. The PAW data and the cutoff, of 561 eV, are the defaults of the DFT code.", "The remaining notes are on the crystal's structure and ground state.", "In its magnetic order, a distortion shifts atoms by up to 0.05 Å, which is averaged out in the structure that is given."]}, "run_times": {"this_property": ["r²SCAN single point (8 atoms, 567 k-points, spin-polarised): 57 s on 4 vCPUs (Intel Xeon).", "NumPy and SciPy, dipolar sum over the spin density: 4 s on 4 vCPUs (Intel Xeon).", "r²SCAN single point with force-theorem magnetic anisotropy, continued from the converged state, 2 runs (8 atoms, 567 k-points, spin-polarised): 8.3 min (4,536-point k-mesh for the non-self-consistent bands) and 19 min (15,309-point k-mesh for the non-self-consistent bands) on 4 vCPUs (Intel Xeon).", "Together these used 1.9 vCPU-hours."]}}